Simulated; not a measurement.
{"formula": "LaAuSn", "space_group": "P6_3mc", "property": "surface energy and work function", "of": {"face": "(0 0 0 1)", "terminations": ["Au, with Sn at 0.58 Å beneath it as cut", "La, with Sn at 1.81 Å beneath it as cut"]}, "method": {"name": "r²SCAN on a slab", "program": "dft", "known_error": "In our r²SCAN tests, work functions were 0.2 eV too low on average and up to 0.7 (37 faces of 16 crystals), and five elements' mean surface energies within 21% of measurement; compounds' are untested."}, "notes": ["The surface stress is rough: in our test on one face of a metal, it went from 0.8 to 1.9 N/m with the mesh and the thickness.", "The cut breaks 15.3 La–Au (3.20 Å), 15.3 La–Sn (3.53 Å), 5.1 Au–Sn (3.46 Å) and 5.1 La–La (4.04 Å) bonds per nm², for the two new faces together.", "The slab's two sides differ, so its energy and stress are their means, and any pair of numbers is in the order of the terminations.", "The slab is bare and stoichiometric. A learned potential (PET-OMat) chose its cut and starting positions, from which r²SCAN relaxed it, with its middle held. A reconstruction may have been missed, and no other thickness was tried.", "The values leave out spin–orbit coupling."], "caution": "The crystal's structure or ground state is in some doubt; see the notes after the results.", "structure": {"cell": {"a": 4.759, "c": 8.074}, "sites": [["La", "2a", 0, 0, 0], ["Au", "2b", "1/3", "2/3", 0.2037], ["Sn", "2b", "1/3", "2/3", 0.7754]], "relaxed_in": "r²SCAN", "starting_structure": "a calculated one from the Materials Project", "slab": {"atoms": 12, "thickness_A": 16.1, "surface_cell": {"a": 4.76, "b": 4.76, "gamma": 120.0}}}, "values": {"mean_surface_energy_J_per_m2": 1.25, "work_function_eV": [4.85, 3.08], "mean_tensile_surface_stress_averaged_over_directions_N_per_m": 0.4, "outer_atoms_move_out_from_slab_middle_A": [{"Au": -0.53}, {"La": -0.17}]}, "ground_state": {"method": "r²SCAN", "program": "dft", "energy_above_hull_meV_per_atom": 0, "magnetic_order": "none"}, "notes_on_the_results": {"notes": ["Another cut of this face gives 1.13 J/m², as the mean of its two sides.", "The remaining notes are on the crystal's structure and ground state.", "The ground state's bands, in r²SCAN, touch or overlap only slightly, and that functional can close a real gap.", "Spin–orbit coupling takes the ground state's density of states at the Fermi level from 0.11 to 0.08 per eV per atom."]}, "run_times": {"this_property": ["The learned potential PET-OMat, first guess at the structure, which DFT may not use (6 atoms): 8 s on 4 vCPUs (AMD EPYC).", "The learned potential PET-OMat, screening and relaxations of candidate slabs, 3 runs (at most 112 atoms): from 26 s (1 face) to 3.2 min (12 faces) on 16 vCPUs (AMD EPYC), summing to 4.4 min.", "r²SCAN relaxation in a fixed cell, 6 runs (cell with vacuum): from 41 s (12 atoms, 64 k-points, 6 steps) to 15 min (60 atoms, 16 k-points, 6 steps) on 16 vCPUs (Intel Xeon), summing to 29 min.", "r²SCAN single point, 7 runs: from 33 s (12 atoms, 756 k-points) to 10 min (60 atoms, 30 k-points, cell with vacuum) on 16 vCPUs, summing to 17 min.", "r²SCAN single point, 4 runs: from 33 s (6 atoms, 1,296 k-points) to 4.3 min (6 atoms, 1,380 k-points) on 4 vCPUs (Intel Xeon), summing to 8.2 min.", "Together these used 14 vCPU-hours.", "These runs were for 6 cuts of its faces together."]}}